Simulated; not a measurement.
{"formula": "FrMnCl3", "space_group": "P6_3/mmc", "property": "band gap", "method": {"name": "HSE06, without phonons or spin–orbit coupling, but for the values that name the coupling", "program": "dft"}, "notes": ["HSE06's band edges were sought on its k-mesh, at points where the ground state's bands lie at or near their edges, and where its own levels pointed to a narrower gap. So a place that symmetry doesn't fix is usually taken from those bands, and is only rough.", "Excitations within a partly filled d shell can absorb light far below this gap.", "That is with the moments along c, and is only an estimate, since a magnet's band edges may be other states in the two methods.", "Coordinates of k are in the reciprocal axes of the conventional cell.", "The remaining notes are on the crystal's structure and ground state.", "Nearly all the compounds of Fr from which the hull is built are copies of like elements' compounds, so a missing competing phase is likelier than usual.", "r²SCAN+U+rVV10 can choose the wrong magnetic order, or give one to a crystal that really has none."], "structure": {"cell": {"a": 7.313, "c": 6.182}, "sites": [["Fr", "2c", "1/3", "2/3", 0.25], ["Mn", "2a", 0, 0, 0], ["Cl", "6h", 0.8412, 0.6824, 0.25]], "relaxed_in": "r²SCAN+U+rVV10 (U = 1.7 eV on Mn)", "starting_structure": "a guess, made by putting other elements into another crystal's structure, with its cell estimated from like compounds, by learned potentials and a fit to DFT's volumes"}, "values": {"band_gap_eV": 5.37, "gap_type": "indirect, but nearly direct", "valence_top_at": "near k = (0.06, 0, 0.19)", "conduction_bottom_at": "A", "least_direct_gap_eV": 5.39, "least_direct_gap_at": "A", "band_gap_with_spin_orbit_eV": 5.34, "sizes_of_the_largest_moments_within_atomic_spheres_μB": {"Mn": 4.48}}, "ground_state": {"method": "r²SCAN+U+rVV10", "program": "dft", "energy_above_hull_meV_per_atom": 0, "band_gap_eV": 4.5, "band_gap_with_spin_orbit_eV": 4.48, "magnetic_order": "antiferromagnetic"}, "notes_on_the_results": {"notes": ["The gap with spin–orbit coupling is HSE06's, less the 0.03 eV that the coupling takes from the gap in r²SCAN+U+rVV10 on this structure."], "on_the_method": {"known_error": "We have no test on such salts of divalent manganese, and in our tests on ten ionic halides without moments, to which it gave 4 to 6 eV, HSE06 was 1.1 to 2.6 eV narrower than the measured band gap."}}, "run_times": {"this_property": ["HSE06 single point with band energies (10 atoms, 3×3×3 k-mesh, bands at 6 k-points, spin-polarised): 24 s on 32 vCPUs (Intel Xeon)."]}}